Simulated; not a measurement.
{"formula": "K2SrCaF6", "space_group": "P2_1/c", "property": "effective masses", "method": {"name": "r²SCAN without spin–orbit coupling or phonons, as the bare bands' conductivity masses, averaged over each edge's carriers at 300 K", "program": "The DFT code and BoltzTraP2 26.3.1", "known_error": "We have no test on bands as narrow as its holes', whose masses depend strongly on the functional, and whose real carriers often hop as small polarons, while in our tests the electrons' masses of 12 semiconductors were 8% off HSE06's."}, "notes": ["A carrier's mass is the harmonic mean over directions.", "The distance to the next band is the least at one k-point, among the states within 0.1 eV of the edge.", "Coordinates of k are in the reciprocal axes of the conventional cell.", "The remaining notes are on the crystal's structure and ground state.", "The gap of a halide in r²SCAN is typically 25 to 35% too narrow, by our tests."], "caution": "Some of these results are doubtful; see the notes after them.", "values": {"electron_mass_mₑ": 0.57, "electron_masses_by_direction_mₑ": {"at 12° from the normal to the ab plane": 0.56, "across that direction": 0.57}, "electron_density_of_states_mass_mₑ": 0.56, "effective_density_of_conduction_states_at_300_K_per_cm3": 1.1e+19, "conduction_bottom_at": "Γ", "distance_to_the_next_conduction_band_eV": 1.73, "hole_mass_mₑ": 28, "hole_masses_by_direction_mₑ": {"at 7° from the normal to the ab plane": 19, "along b": 33, "at 7° from a": 42}, "hole_density_of_states_mass_mₑ": 36, "effective_density_of_valence_states_at_300_K_per_cm3": 5.5e+21, "valence_top_at": "zone-boundary point k = (0, 0.5, 0.5)", "distance_to_the_next_valence_band_eV": 0.0}, "structure": {"cell": {"a": 6.228, "b": 6.412, "c": 10.812, "beta": 124.92}, "sites": [["K", "4e", 0.2662, 0.0507, 0.7499], ["Sr", "2a", 0, 0, 0], ["Ca", "2d", 0.5, 0, 0.5], ["F", "4e", 0.1547, 0.0434, 0.259], ["F", "4e", 0.2673, 0.6987, 0.0546], ["F", "4e", 0.3629, 0.2144, 0.058]], "relaxed_in": "r²SCAN", "starting_structure": "a calculated one from the Alexandria database"}, "ground_state": {"method": "r²SCAN", "program": "dft", "energy_above_hull_meV_per_atom": 35, "magnetic_order": "none"}, "notes_on_the_results": {"notes": ["Two bands meet at the valence top, to within 5 meV.", "HSE06 puts the valence top at zone-boundary point k = (0.5, 0, 0), so the holes' masses may differ from these."]}, "run_times": {"this_property": ["r²SCAN single point with band energies, 5 runs (20 atoms, 36 k-points): from 17 s (bands at 48 k-points) to 49 s (bands at 320 k-points) on 16 vCPUs, summing to 2.5 min.", "r²SCAN single point with band energies (20 atoms, 36 k-points, bands at 1 k-point): 18 s on 4 vCPUs (Intel Xeon).", "BoltzTraP2, band interpolation and Boltzmann transport (20 atoms, 23 bands, 542 irreducible k-points): 7 s on 4 vCPUs (AMD EPYC).", "Together these used 41 vCPU-minutes."]}}